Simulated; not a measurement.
{"formula": "Ca3Pd7Cu2", "space_group": "R-3m", "property": "optical response and colour of a metal", "method": {"name": "r²SCAN", "program": "dft", "known_error": "In our tests on 21 metals, its reflectance near 633 nm missed the measured one by 4 percentage points in the median, but by 19 to 28 in copper, TiN and AuAl₂, and in an earlier test by 38 in VN."}, "notes": ["The spectrum is that of independent particles, without local fields or spin–orbit coupling. The free electrons' damping isn't calculated, but taken as 0.1 eV. The transitions between bands are smeared by 0.1 eV, and their lifetimes, which would smooth peaks and dips, are left out.", "A reflectance is a flat surface's at normal incidence, and the colour is that of its mirror reflection in daylight. They and ε are means over polarisations. The film is free-standing and has that mean ε, and the sunlight is AM1.5G. The sphere is far smaller than the wavelength, and a value for a range is a mean over photon energy.", "The lowest plasmon is taken as the first energy at which ε₁ rises through zero with an ε₂ under 2, or under 5 if that zero is sharp. The strongest peak of energy loss can lie far higher. Over 8 eV ε₁ often grazes zero, so the plasmon can be many eV wide, and another zero could have counted. Its energy hasn't been tested against measurement."], "structure": {"cell": {"a": 5.381, "c": 25.535}, "sites": [["Ca", "3a", 0, 0, 0], ["Ca", "6c", 0, 0, 0.1397], ["Pd", "3b", 0, 0, 0.5], ["Pd", "18h", 0.1658, 0.8342, 0.2533], ["Cu", "6c", 0, 0, 0.3334]], "relaxed_in": "r²SCAN", "starting_structure": "a calculated one from the Alexandria database"}, "values": {"unscreened_plasma_energy_of_free_electrons_eV": 3.49, "least_unscreened_plasma_energy_over_polarisations_eV": 2.86, "polarisation_of_plasmon_and_onset": "across c", "lowest_plasmon_eV": 8.44, "interband_onset_eV": null, "reflectance_percent": {"450 nm": 52, "550 nm": 60, "633 nm": 63, "650 nm": 63}, "permittivity_at_633_nm": {"ε1": -8.3, "ε2": 20}, "interband_ε2": {"0.5 eV": 38, "0.75 eV": 29, "1 eV": 42, "1.25 eV": 39, "1.5 eV": 33, "2 eV": 19, "3 eV": 10, "5 eV": 4.7}, "plasmonic_quality_−ε1/ε2_at_633_nm": 0.41, "colour_CIELAB": {"L*": 82, "a*": 0, "b*": 7, "C*": 7}, "sunlight_absorbed_by_an_opaque_piece_percent": 39, "daylight_through_a_10_nm_film_percent": 27, "width_of_hyperbolic_range_eV": 0.0, "absorption_of_a_small_sphere_in_water_um2_per_um3": {"400 to 700 nm": 19, "700 to 1350 nm": 4.2}, "mean_interband_ε2_from_800_to_2500_nm": 36}, "ground_state": {"method": "r²SCAN", "program": "dft", "energy_above_hull_meV_per_atom": 10, "magnetic_order": "none"}, "notes_on_the_results": {"notes": ["The free electrons' plasma energy is 3.49 eV (3.8 across c and 2.9 along c). The plasmon is given for light polarised across c, where the crystal conducts best. That polarisation's ε₁ first rises through zero at 0.76 eV, but with an ε₂ of 33 that is too damped to count as a plasmon. The lowest zero that is sharp, or has little loss, is the plasmon at 8.44 eV.", "Up to 8 eV, the mean ε₂ of the transitions between bands has a local peak of 47 at 1.1 eV. For light polarised across c, the ε₂ of the transitions between bands is already over 1 at 0.3 eV, the lowest energy that is looked at, so no onset is given. A clear window, in which it stays under 1 just above the plasmon, is looked for only where the plasmon lies under 5 eV.", "At 633 nm, depending on the polarisation, it reflects 61% across c and 66% along c, a contrast of 5 points.", "The absorption of a small sphere of it in water has no strong, clear peak between 0.5 and 5 eV, but rises to 99 μm² per μm³ by 5 eV. The sphere's plasmon needs ε₁ near −3.5 and a small ε₂.", "From 0.47 eV to 0.76 eV, ε₁ is negative for one polarisation and positive for another, and that is the widest of several such stretches. But to count as hyperbolic it has to be larger in size than ε₂ in both, and no such range is 0.05 eV wide. Within that stretch it comes nearest at 0.62 eV, where ε is −11 + 39i across c and 9.8 + 31i along c."]}, "run_times": {"this_property": ["r²SCAN single point with independent-particle optics (12 atoms, 256 k-points, 211 bands, k·p interpolation between the k-points): 3.8 min on 4 vCPUs (Intel Xeon)."]}}